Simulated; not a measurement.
{"formula": "ScCu4Au", "space_group": "F-43m", "property": "plasma frequency and Fermi velocity", "method": {"name": "r²SCAN", "program": "The DFT code and BoltzTraP2 26.3.1", "known_error": "In our tests on 28 metals, its plasma frequencies missed the measured ones by 13% in the median and were mostly too high, most of all in the magnets Fe and FeSn, at 1.7 and 2.6 times the measured."}, "notes": ["BoltzTraP2 interpolated the bands from 1330 irreducible k-points. The sums over the Fermi surface are at 300 K, without spin–orbit coupling. The plasma frequency is Drude's, unscreened. All electrons are taken to have one mean free path λ, which isn't calculated. Correlations that make electrons heavier are left out."], "values": {"plasma_frequency_eV": 4.12, "rms_fermi_velocity_1e5_m_per_s": 3.94, "resistivity_times_mean_free_path_1e-16_ohm_m2": 13.3}, "structure": {"cell": {"a": 6.908}, "sites": [["Sc", "4a", 0, 0, 0], ["Cu", "16e", 0.6247, 0.6247, 0.6247], ["Au", "4c", 0.25, 0.25, 0.25]], "relaxed_in": "r²SCAN", "starting_structure": "a calculated one from the Open Quantum Materials Database"}, "ground_state": {"method": "r²SCAN", "program": "dft", "energy_above_hull_meV_per_atom": 0, "magnetic_order": "none"}, "notes_on_the_results": {"notes": ["On their own k-mesh, these sums have 0.58 states per eV and atom at the Fermi level."]}, "run_times": {"this_property": ["r²SCAN single point with band energies, 7 runs (6 atoms, 8×8×8 k-mesh): from 13 s (bands at 45 k-points) to 33 s (bands at 320 k-points) on 4 vCPUs (AMD EPYC), summing to 2.7 min.", "r²SCAN single point with band energies, 2 runs (6 atoms, 8×8×8 k-mesh): 12 s (bands at 560 k-points) and 17 s (bands at 1,330 k-points) on 16 vCPUs (AMD EPYC).", "BoltzTraP2, band interpolation and Boltzmann transport, 5 runs (6 atoms, 4 bands): from 11 s (104 irreducible k-points) to 37 s (1,330 irreducible k-points) on 4 vCPUs (Intel Xeon), summing to 1.9 min.", "Together these used 26 vCPU-minutes."]}}